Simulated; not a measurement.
{"material": "amorphous SiO₂/largely crystalline HfO₂ with an oxide layer of 75% Ce and 25% Sc", "family": "dipole layers between amorphous silica and largely crystalline hafnia", "design": {"dopant": "Ce", "codopant": "Sc", "share": 25}, "added_cations_1e14_per_cm2": {"Ce": 5.44, "Sc": 1.81}, "method": "Learned potentials made this structure. NEP89 quenched the two films, and PET-MAD relaxed them, and then, with every mass set to 25 u, melted the middle of the stack at 5000 K, held it at 3200 K for 4.5 ps, cooled it to 1400 K in 9 ps and then to 100 K, and relaxed it. r²SCAN at 500 eV (PAW, Γ point, dipole correction) then relaxed it for up to 12 steps, towards 0.12 eV/Å. Atoms tagged 0 stayed where the potentials put them, and those tagged 2 moved as one body. The undoped stacks' and crystalline oxides' values were calculated beforehand in the DFT code, with the same PAW files. A threshold shift is the vacuum step of a blank, which is the same stack with a layer of HfO₂, less this stack's.", "check_against_measurements": "This method missed its check: for six elements, differences between mean shifts were 0.32 V off, where 0.25 was allowed and predicting no change gives 0.44. That supports a large change's direction, and not its size. The other quantities are unchecked. No measured shift was compared for Ce. Measured with Sc alone, in other stacks: −0.05 V for a whole film of its oxide, with fixed charge taken out (Adachi et al., ECS Transactions 11(4), 157, 2007).", "limits": "There is no silicon channel, gate metal or fixed charge, and the layer was put at the interface by hand. The potentials have no explicit long-range electrostatics. PET-MAD's energies favour large dipoles more than r²SCAN's do, so it probably exaggerates differences between layers. The slab's free faces can set its gap. The melt's height is fixed by an assumed volume for each oxide, which the added thickness mostly repeats.", "note": "This is one small glass. Its step scatters from glass to glass by 0.6 to 1.2 V, depending on the layer, so only the mean of many is a prediction. A state's shares are as the DFT code divides it among the atoms, and another division would give other shares.", "zero_of_the_shifts": "The blank only adds HfO₂ to HfO₂, which should shift nothing, yet its vacuum step lies 0.26 ± 0.05 V from that of the stack with no layer, for an unknown cause. So the zero of these shifts is unsure by about that much, and those from the blank were mostly more negative than the measured ones.", "threshold_shift_of_all_cells_V": {"mean": -0.376, "standard_error": 0.057, "cells": 125, "mean_from_the_stack_with_no_layer": -0.111}, "r2SCAN": {"vacuum_step_hafnia_less_silica_eV": -2.168, "slab_gap_eV": 1.06, "highest_filled_state_shares": {"Si": 0.04, "O": 0.94, "Hf": 0.0, "Ce": 0.01, "Sc": 0.01}, "lowest_empty_state_shares": {"Si": 0.0, "O": 0.04, "Hf": 0.0, "Ce": 0.96, "Sc": 0.0}, "threshold_shift_V": 0.146, "largest_force_left_eV_per_angstrom": 0.101, "dopants": {"Ce": {"effective_coordination_number": 5.04, "oxygen_bond_angstrom": 2.231, "share_of_its_oxygens_on_Si": 0.54, "share_of_its_oxygens_on_Hf": 0.61}, "Sc": {"effective_coordination_number": 4.13, "oxygen_bond_angstrom": 2.041, "share_of_its_oxygens_on_Si": 0.56, "share_of_its_oxygens_on_Hf": 0.33}}, "Si_O_Si_bridges": 38, "oxygens_on_one_Si": 20, "O_O_bonds": 0}, "structure_from_the_learned_potentials": {"cell_angstrom": [10.5, 10.5, 29.0], "elements": "Si O Si O Si O Si Si O O O Si O Si O O O Si O O O O Si O Si O O O O Si O O O O O O Si Si Si Si Si O O O O O Si O O O O O O O O O Si O O O Si Si O O O Si O Si O O Si Si O O Hf Hf O O Hf O Hf O O O O Hf Hf O Hf O Hf O O Hf O O O O O Hf O Hf O O O O Hf O O O O Hf O O Hf O O Hf Hf O O Hf O Hf Hf O Hf O O O Hf O O O Hf O O O O O O Hf Hf O Ce O O O O O O O O Ce O Ce Ce Sc O O O Ce Ce Sc O O O", "tags": "01010000111111011111110110011001001011101000011110000010000101001101001012122112212112211222111221112121111122121111221112221212122122122212122211111111111111111111111", "positions_angstrom": [[3.743, 9.258, 7.1], [2.778, 3.945, 13.33], [0.996, 9.025, 6.258], [5.52, 1.198, 16.53], [5.669, 6.847, 7.266], [3.729, 0.395, 7.313], [1.188, 6.043, 5.939], [9.689, 3.949, 5.707], [6.283, 9.669, 10.45], [0.794, 1.996, 14.011], [6.688, 5.888, 12.771], [8.719, 0.989, 9.142], [9.509, 6.23, 18.289], [0.062, 4.499, 11.415], [6.398, 7.084, 8.691], [9.106, 4.711, 12.184], [4.41, 10.015, 15.088], [7.5, 4.77, 11.923], [0.046, 4.614, 9.802], [8.746, 9.941, 9.687], [3.249, 6.846, 11.735], [0.803, 3.148, 11.709], [3.985, 4.706, 6.06], [6.846, 2.903, 18.246], [1.715, 3.312, 14.392], [5.349, 4.508, 5.134], [6.988, 3.467, 6.968], [9.266, 1.923, 10.292], [9.693, 10.339, 14.317], [10.188, 5.199, 8.373], [9.614, 4.097, 7.335], [7.594, 2.822, 15.044], [8.946, 6.193, 8.658], [3.477, 3.138, 6.299], [1.311, 7.902, 10.275], [4.702, 2.614, 8.38], [5.771, 0.419, 15.144], [7.802, 9.211, 10.773], [3.727, 2.966, 9.663], [4.295, 1.884, 6.996], [6.393, 3.056, 14.009], [2.595, 9.152, 5.95], [4.532, 5.652, 7.31], [8.241, 4.316, 5.002], [0.747, 9.041, 7.869], [3.978, 1.711, 10.726], [1.683, 7.212, 11.681], [8.024, 7.616, 10.668], [8.024, 9.741, 12.323], [8.18, 1.117, 5.964], [0.695, 7.567, 5.592], [9.844, 1.242, 7.973], [0.072, 10.287, 5.77], [0.232, 5.026, 5.121], [1.599, 10.486, 9.918], [2.716, 5.594, 5.535], [6.854, 4.629, 5.817], [5.634, 1.477, 6.183], [7.288, 1.22, 8.375], [4.192, 4.257, 10.54], [9.772, 1.103, 6.322], [0.47, 0.655, 14.867], [5.046, 8.304, 6.763], [3.22, 8.6, 8.493], [7.251, 5.117, 10.353], [7.642, 6.489, 9.552], [6.85, 6.189, 6.326], [1.74, 9.072, 9.185], [0.929, 5.877, 7.55], [10.278, 2.436, 5.523], [8.364, 9.509, 13.914], [7.044, 1.832, 6.878], [6.766, 10.035, 18.389], [3.162, 2.986, 21.985], [5.671, 1.228, 18.665], [1.913, 6.478, 23.572], [6.016, 4.733, 23.995], [8.457, 7.929, 14.222], [2.897, 9.967, 19.862], [0.766, 4.729, 23.998], [1.913, 2.981, 23.572], [4.326, 1.213, 20.312], [8.411, 2.98, 21.986], [7.085, 1.256, 20.156], [9.426, 3.171, 18.16], [9.825, 8.229, 22.467], [7.163, 2.981, 23.572], [4.245, 2.901, 18.344], [2.891, 2.93, 19.9], [0.768, 8.229, 23.992], [4.575, 8.233, 22.467], [5.69, 9.982, 22.182], [4.305, 4.668, 20.32], [5.48, 4.581, 18.544], [0.756, 5.887, 11.985], [0.768, 1.231, 23.994], [8.41, 6.484, 21.985], [9.569, 1.332, 20.223], [5.412, 4.266, 14.399], [5.507, 8.362, 18.421], [3.209, 4.734, 23.944], [8.362, 6.47, 19.915], [0.439, 6.477, 22.182], [2.721, 2.65, 15.55], [4.315, 8.295, 20.29], [1.802, 4.704, 20.207], [8.214, 9.929, 19.817], [9.604, 4.657, 20.356], [0.441, 2.981, 22.181], [3.159, 9.98, 21.984], [9.514, 8.215, 20.319], [9.826, 4.729, 22.468], [1.498, 2.969, 18.316], [7.065, 4.865, 19.807], [0.292, 1.23, 18.494], [1.416, 8.014, 13.099], [8.46, 1.234, 23.943], [1.912, 9.979, 23.569], [3.201, 8.727, 13.896], [1.751, 1.188, 20.075], [1.671, 6.229, 18.224], [9.826, 1.232, 22.468], [6.017, 1.231, 23.997], [7.161, 6.482, 23.57], [8.192, 2.977, 19.851], [3.21, 8.231, 23.942], [2.997, 6.468, 19.833], [3.21, 1.233, 23.937], [6.07, 7.879, 16.596], [8.457, 4.732, 23.94], [4.575, 4.732, 22.468], [8.569, 5.492, 15.396], [8.461, 8.232, 23.944], [8.41, 9.983, 21.986], [0.431, 4.686, 18.731], [5.689, 2.982, 22.183], [3.16, 6.482, 21.985], [6.018, 8.234, 23.994], [0.381, 1.147, 16.418], [0.437, 9.98, 22.182], [4.391, 7.147, 14.24], [4.578, 1.231, 22.466], [7.164, 9.981, 23.573], [5.689, 6.483, 22.18], [10.236, 6.41, 14.475], [1.706, 10.195, 18.08], [3.91, 9.643, 12.381], [6.81, 3.327, 12.406], [0.774, 4.538, 14.922], [6.443, 5.105, 16.874], [2.212, 2.883, 9.173], [4.524, 6.449, 18.449], [5.644, 1.549, 13.9], [5.258, 0.508, 11.656], [7.059, 7.954, 19.648], [6.449, 6.554, 15.057], [3.023, 0.9, 16.503], [8.042, 3.902, 16.584], [9.552, 10.031, 18.345], [7.101, 10.094, 14.785], [4.228, 10.055, 18.275], [0.401, 8.137, 18.056], [4.275, 5.141, 12.498], [0.848, 1.847, 10.159], [1.83, 8.218, 19.841], [0.434, 7.662, 16.021], [1.848, 10.211, 14.87]]}, "structure_after_r2SCAN": {"cell_angstrom": [10.5, 10.5, 29.0], "elements": "Si O Si O Si O Si Si O O O Si O Si O O O Si O O O O Si O Si O O O O Si O O O O O O Si Si Si Si Si O O O O O Si O O O O O O O O O Si O O O Si Si O O O Si O Si O O Si Si O O Hf Hf O O Hf O Hf O O O O Hf Hf O Hf O Hf O O Hf O O O O O Hf O Hf O O O O Hf O O O O Hf O O Hf O O Hf Hf O O Hf O Hf Hf O Hf O O O Hf O O O Hf O O O O O O Hf Hf O Ce O O O O O O O O Ce O Ce Ce Sc O O O Ce Ce Sc O O O", "tags": "01010000111111011111110110011001001011101000011110000010000101001101001012122112212112211222111221112121111122121111221112221212122122122212122211111111111111111111111", "positions_angstrom": [[3.743, 9.258, 7.1], [2.945, 3.74, 13.235], [0.996, 9.025, 6.258], [5.84, 0.809, 16.324], [5.669, 6.847, 7.266], [3.729, 0.395, 7.313], [1.188, 6.043, 5.939], [9.689, 3.949, 5.707], [6.447, 9.612, 10.624], [1.082, 1.684, 13.872], [6.783, 5.693, 12.667], [8.718, 0.91, 9.118], [9.954, 5.79, 18.092], [0.156, 4.393, 11.351], [6.398, 7.084, 8.691], [9.204, 4.644, 12.1], [4.719, 9.672, 14.821], [7.605, 4.606, 11.792], [0.078, 4.552, 9.761], [8.763, 9.822, 9.534], [3.32, 6.995, 11.83], [0.854, 3.028, 11.658], [3.985, 4.706, 6.06], [7.282, 2.482, 18.045], [1.96, 3.015, 14.308], [5.349, 4.508, 5.134], [6.988, 3.467, 6.968], [9.265, 1.778, 10.321], [10.017, 10.028, 14.308], [10.188, 5.199, 8.373], [9.614, 4.097, 7.335], [7.837, 2.557, 14.827], [8.946, 6.193, 8.658], [3.477, 3.138, 6.299], [1.318, 7.812, 10.224], [4.702, 2.614, 8.38], [6.059, 0.091, 14.898], [7.98, 9.106, 10.755], [3.669, 3.046, 9.602], [4.295, 1.884, 6.996], [6.599, 2.802, 13.844], [2.595, 9.152, 5.95], [4.532, 5.652, 7.31], [8.241, 4.316, 5.002], [0.747, 9.041, 7.869], [3.86, 1.875, 10.771], [1.718, 7.152, 11.63], [8.047, 7.499, 10.671], [8.543, 9.54, 12.215], [8.18, 1.117, 5.964], [0.695, 7.567, 5.592], [9.844, 1.242, 7.973], [0.072, 10.287, 5.77], [0.232, 5.026, 5.121], [1.63, 10.426, 9.929], [2.716, 5.594, 5.535], [6.854, 4.629, 5.817], [5.634, 1.477, 6.183], [7.288, 1.22, 8.375], [4.122, 4.378, 10.426], [9.772, 1.103, 6.322], [0.825, 0.336, 14.741], [5.046, 8.304, 6.763], [3.22, 8.6, 8.493], [7.288, 4.997, 10.249], [7.63, 6.431, 9.526], [6.85, 6.189, 6.326], [1.741, 9.026, 9.171], [0.929, 5.877, 7.55], [10.278, 2.436, 5.523], [8.717, 9.224, 13.795], [7.044, 1.832, 6.878], [7.2, 9.61, 18.211], [3.632, 2.545, 21.8], [6.112, 0.803, 18.472], [2.383, 6.037, 23.386], [6.486, 4.291, 23.81], [8.756, 7.638, 14.113], [3.353, 9.553, 19.688], [1.236, 4.288, 23.812], [2.384, 2.539, 23.386], [4.788, 0.777, 20.128], [8.881, 2.538, 21.8], [7.535, 0.832, 19.955], [9.865, 2.756, 17.978], [10.295, 7.787, 22.282], [7.633, 2.539, 23.387], [4.676, 2.465, 18.159], [3.342, 2.503, 19.727], [1.239, 7.788, 23.806], [5.046, 7.791, 22.282], [6.16, 9.541, 21.996], [4.761, 4.224, 20.14], [5.921, 4.143, 18.375], [0.952, 5.725, 11.928], [1.238, 0.79, 23.809], [8.88, 6.042, 21.8], [10.018, 0.907, 20.056], [5.611, 3.994, 14.271], [5.931, 7.956, 18.273], [3.679, 4.293, 23.758], [8.823, 6.027, 19.732], [0.909, 6.036, 21.996], [3.034, 2.315, 15.387], [4.78, 7.872, 20.112], [2.255, 4.276, 20.019], [8.65, 9.496, 19.635], [10.071, 4.226, 20.167], [0.911, 2.54, 21.996], [3.63, 9.538, 21.798], [9.98, 7.772, 20.123], [10.296, 4.287, 22.283], [1.954, 2.526, 18.152], [7.522, 4.43, 19.621], [0.73, 0.811, 18.357], [1.408, 7.916, 13.049], [8.93, 0.793, 23.758], [2.382, 9.538, 23.383], [3.408, 8.449, 13.597], [2.204, 0.76, 19.922], [2.122, 5.811, 18.05], [10.296, 0.79, 22.282], [6.488, 0.789, 23.812], [7.632, 6.04, 23.385], [8.641, 2.553, 19.659], [3.68, 7.789, 23.757], [3.446, 6.029, 19.65], [3.68, 0.791, 23.751], [6.369, 7.566, 16.401], [8.927, 4.29, 23.755], [5.046, 4.291, 22.283], [8.836, 5.181, 15.206], [8.931, 7.79, 23.758], [8.88, 9.541, 21.801], [0.889, 4.256, 18.529], [6.16, 2.54, 21.998], [3.631, 6.04, 21.8], [6.489, 7.792, 23.809], [0.809, 0.809, 16.293], [0.907, 9.538, 21.996], [4.578, 6.828, 14.092], [5.048, 0.789, 22.28], [7.634, 9.54, 23.387], [6.159, 6.042, 21.995], [10.508, 6.139, 14.384], [2.138, 9.789, 17.913], [3.981, 9.638, 12.204], [6.969, 3.133, 12.238], [0.996, 4.176, 14.928], [6.848, 4.724, 16.716], [2.175, 2.882, 9.072], [4.976, 6.019, 18.29], [5.88, 1.28, 13.706], [5.22, 0.558, 11.422], [7.531, 7.513, 19.43], [6.713, 6.189, 14.931], [3.407, 0.546, 16.323], [8.45, 3.541, 16.38], [9.986, 9.616, 18.179], [7.413, 9.819, 14.58], [4.659, 9.642, 18.088], [0.841, 7.731, 17.94], [4.369, 5.08, 12.458], [0.849, 1.773, 10.078], [2.301, 7.794, 19.673], [0.843, 7.332, 15.896], [2.2, 9.908, 14.705]]}, "run_times": ["melt and quench of 2 cells with the learned potential PET-MAD, 64 runs (167 atoms): 2,553 to 7,236 s each on 4 vCPUs (AMD EPYC, Intel Xeon).", "r²SCAN relaxation, 128 runs (167 atoms): 514 to 8,829 s each on 16 vCPUs (AMD EPYC, Intel Xeon).", "HSE06 single point, 4 runs (167 atoms): 463 to 1,348 s each on 16 vCPUs (AMD EPYC, Intel Xeon)."]}